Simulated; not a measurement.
{"formula": "KFeAs2O7", "space_group": "P-1", "property": "band gap", "method": {"name": "HSE06, without phonons or spin–orbit coupling", "program": "dft", "known_error": "In our tests on 44 magnetic insulators of 3d metals, HSE06 missed the measured gap, mostly an edge of absorption, by 0.7 eV on average, and was usually too wide."}, "notes": ["The least direct gap is taken within one spin.", "Excitations within a partly filled d shell can absorb light far below this gap.", "Coordinates of k are in the reciprocal axes of the conventional cell.", "The remaining notes are on the crystal's structure and ground state.", "r²SCAN+U can choose the wrong magnetic order, or give one to a crystal that really has none."], "values": {"band_gap_eV": 4.16, "gap_type": "indirect, but nearly direct", "valence_top_at": "zone-boundary point k = (0, 0.5, 0.5)", "conduction_bottom_at": "zone-boundary point k = (0.5, 0, 0.5)", "least_direct_gap_eV": 4.18, "least_direct_gap_at": "zone-boundary point k = (0, 0.5, 0.5)", "sizes_of_the_largest_moments_within_atomic_spheres_μB": {"Fe": 4.11}}, "structure": {"cell": {"a": 7.668, "b": 8.411, "c": 10.145, "alpha": 89.38, "beta": 89.68, "gamma": 73.73}, "sites": [["K", "2i", 0.1581, 0.4612, 0.1753], ["K", "2i", 0.1816, 0.9406, 0.3252], ["Fe", "2i", 0.234, 0.7342, 0.9069], ["Fe", "2i", 0.2335, 0.2289, 0.5995], ["As", "2i", 0.125, 0.6654, 0.6038], ["As", "2i", 0.1549, 0.1468, 0.9231], ["As", "2i", 0.4381, 0.3234, 0.8551], ["As", "2i", 0.4504, 0.7958, 0.6331], ["O", "2i", -0.0012, 0.7119, 0.9911], ["O", "2i", 0.0031, 0.2169, 0.5134], ["O", "2i", 0.0798, 0.7789, 0.7421], ["O", "2i", 0.1055, 0.181, 0.7633], ["O", "2i", 0.1063, 0.4746, 0.621], ["O", "2i", 0.1875, 0.9556, 0.9809], ["O", "2i", 0.2716, 0.4978, 0.8725], ["O", "2i", 0.3319, 0.9802, 0.5746], ["O", "2i", 0.3333, 0.2623, 0.419], ["O", "2i", 0.3498, 0.6535, 0.558], ["O", "2i", 0.3617, 0.6673, 0.0891], ["O", "2i", 0.366, 0.1827, 0.9562], ["O", "2i", 0.4478, 0.7592, 0.796], ["O", "2i", 0.4531, 0.2456, 0.702]], "relaxed_in": "r²SCAN+U (U = 2.5 eV on Fe)", "starting_structure": "a calculated one from the Materials Project"}, "ground_state": {"method": "r²SCAN+U", "program": "dft", "energy_above_hull_meV_per_atom": 0, "band_gap_eV": 3.02, "magnetic_order": "ferrimagnetic"}, "notes_on_the_results": {"notes": ["Both edges belong to the spin of the positive moments.", "The remaining notes are on the crystal's structure and ground state.", "Its opposed Fe moments are equal, as in an antiferromagnet, and it counts as ferrimagnetic only because no symmetry relates their sites."]}, "run_times": {"this_property": ["HSE06 single point with band energies (44 atoms, 8 k-points, bands at 6 k-points, spin-polarised): 61 s on 32 vCPUs (AMD EPYC)."]}}